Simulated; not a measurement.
{"formula": "Rb2CoF6", "space_group": "Fm-3m", "property": "relaxed structure and formation energy", "method": {"name": "r²SCAN+U (U = 2.3 eV on Co)", "program": "dft", "known_error": "On oxides and halides with a U in our tests, it missed measured formation enthalpies by 0.03 eV per atom and volumes by 1% on average. Its competing phases and elements may have used one too. Put on one zero, their energies agreed within 0.13 meV per atom in nine of ten, but about one magnetic run in fifty ended in another state."}, "notes": ["The hull is built from a list of measured and predicted phases of these elements, in the same method. Most of those were relaxed by a learned potential and then loosely by DFT, which in a few left the potential's cell as it was.", "The energies of the metals with a U, and of O₂, F₂ and Cl₂, each have a shift that is fitted to measured formation enthalpies.", "In our tests on fluorides of Cr and Co, the method favoured the metal's higher valence by about 0.2 eV per metal atom, which bears on the energy above the hull.", "The formation energy is relative to bcc Rb, Co's fitted energy and F₂'s fitted energy.", "In our tests on five chlorides and bromides, the gap in r²SCAN with a U was up to 1.5 eV too narrow. We have tested no fluoride, whose gap may be several eV too narrow.", "r²SCAN+U can choose the wrong magnetic order, or give one to a crystal that really has none.", "With a U, an order of the d orbitals can distort a crystal far more than it really does."], "caution": "Some of these results are doubtful; see the notes after them.", "values": {"formation_energy_eV_per_atom": -2.505, "energy_above_hull_meV_per_atom": 0, "band_gap_eV": 2.37, "gap_is_direct": false, "least_direct_gap_eV": 2.39, "density_g_per_cm3": 3.82, "volume_Å3_per_atom": 16.59, "magnetic_order": "ferromagnetic", "kind_of_order_is_decided_in_this_method": false, "net_moment_μB_per_formula_unit": 1.0, "dimensions_of_bonding": 3, "is_polar": false, "nearest_neighbours_Å": {"Co–F": 1.79, "Rb–F": 2.99}, "neighbours": {"Rb": "12 F at 2.99 Å [distorted RbF₁₂ cuboctahedron]", "Co": "6 F at 1.79 Å [CoF₆ octahedron]", "F": "1 Co at 1.79 Å and 4 Rb at 2.99 Å"}, "shortest_distances_of_other_pairs_Å": {"Rb–Co": 3.65}, "lowest_mixture_of_other_formulas": [{"formula": "Rb3CoF7", "space_group": "P4/mbm", "share_of_atoms": 0.611, "formation_energy_eV_per_atom": -2.571, "structure_is_by_analogy": true}, {"formula": "RbCoF5", "space_group": "Pmc2_1", "share_of_atoms": 0.389, "formation_energy_eV_per_atom": -2.223, "structure_is_by_analogy": true}], "energy_above_that_mixture_meV_per_atom": -69}, "measured": ["Measured: volume 16.82 Å³/atom (diffraction)."], "structure": {"cell": {"a": 8.422}, "sites": [["Rb", "8c", 0.25, 0.25, 0.25], ["Co", "4a", 0, 0, 0], ["F", "24e", 0.2125, 0, 0]], "relaxed_in": "r²SCAN+U (U = 2.3 eV on Co)", "before_relaxation": {"source": "a calculated one from the Materials Project", "space_group": "I4/mmm", "cell": {"a": 5.88, "c": 8.556}, "sites": [["Rb", "4d", 0, 0.5, 0.25], ["Co", "2a", 0, 0, 0], ["F", "4e", 0, 0, 0.2128], ["F", "8h", 0.2139, 0.2139, 0]]}}, "notes_on_the_results": {"notes": ["DFT reaches this structure both by itself and after a learned potential has taken the relaxation's first steps. No distortion of lower symmetry was looked for, except any that an order of spins or orbitals brings, so the crystal may be unstable against one.", "Another state ties with parallel spins, which are shown by convention.", "The lowest orders that were compared lie within 1 meV per magnetic atom of each other, so in this method the crystal would order only below about 10 K, if at all, unless other pairs of spins couple more strongly.", "The crystal's relaxation began in space group I4/mmm with 9 atoms in the primitive cell, and ended within 0.03 Å of the higher symmetry of space group Fm-3m.", "Another structure of this formula, one built by analogy with a form of Rb₂RhF₆, in space group P-3m1, lies 8 meV per atom above the crystal.", "The relaxed crystal is itself among the listed phases, and the Materials Project or the COD lists a sample in that entry's space group, which needn't be the relaxed crystal's.", "The magnetic order is undecided, since the lowest states are too close to rank with confidence.", "Occupations of the d shells' natural orbitals, out of 1 for each spin, with U = 2.3 eV on Co: Co, majority 1.00 × 3, 0.46 × 2 and minority 1.00 × 2, 0.37 × 2, 0.19.", "The electrons with a U may settle in several states, and this is the lowest that a search found in this cell. The orbitals with a U have less symmetry than the starting structure, and the atoms were free to follow.", "The band gap is indirect, from X to L. Both edges of the gap belong to the minority spin. The least direct gap within one spin lies at X."]}, "run_times": {"relaxation_and_ground_state": ["r²SCAN+U single point, 13 runs (spin-polarised): from 7 s (9 atoms, 4×4×4 k-mesh) to 15 s (18 atoms, 32 k-points, light settings) on 4 vCPUs (AMD EPYC), summing to 2.1 min.", "r²SCAN+U single point, 2 runs (18 atoms, 108 k-points, spin-polarised, light settings): 10 s each on 16 vCPUs.", "r²SCAN+U relaxation, 4 runs (9 atoms, spin-polarised): from 9 s (75 k-points, 4 steps) to 18 s (4×4×4 k-mesh, 6 steps) on 4 vCPUs (AMD EPYC), summing to 55 s.", "r²SCAN+U relaxation, 4 runs (spin-polarised): from 6 s (9 atoms, 7×7×7 k-mesh, 2 steps) to 21 s (18 atoms, 36 k-points, 7 steps) on 16 vCPUs (AMD EPYC), summing to 51 s.", "r²SCAN+U single point, 2 runs (9 atoms, 4×4×4 k-mesh): 7 s (light settings) and 8 s (spin-polarised) on 4 vCPUs (AMD EPYC).", "r²SCAN+U search for the lowest filling of the orbitals, 2 runs (9 atoms, 16 k-points, spin-polarised, light settings): 5 to 25 s each on 4 vCPUs (AMD EPYC).", "r²SCAN+U single point with band energies (9 atoms, 320 k-points, bands at 61 k-points, spin-polarised): 9 s on 16 vCPUs (AMD EPYC).", "r²SCAN+U single point with band energies (9 atoms, 320 k-points, bands at 27 k-points, spin-polarised): 15 s on 4 vCPUs (AMD EPYC).", "Together these used 37 vCPU-minutes."]}}